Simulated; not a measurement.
{"formula": "KAs4O6Cl", "space_group": "P6/mmm", "property": "orbital make-up of the electronic states", "method": {"name": "r²SCAN+rVV10, with Löwdin's projections of the states", "program": "our DFT code", "known_error": "In our tests on 61 crystals, our DFT code and VASP agreed within 0.05 eV on a centre and 1 point on a share nine times in ten, but another choice of orbitals often changes a share by 10 to 60% of itself, and typically moves a centre by 0.1 eV, or by 0.3 for an early metal's d and 0.7 for a metal's p."}, "notes": ["Our DFT code projects the states on free atoms' orbitals, made orthogonal by Löwdin's method, and our own script averages over energy, so counts and shares are approximate.", "A shell's centre is the mean energy of the middle 80% of its filled states, over all its element's atoms, and its marks are the means around their 10% and 90% points. Its count includes its share of the bonds, so a formally empty shell has one too.", "What a shell has below the lowest energy that is counted, as in the 2s bands of N, O and F, is left out, so its count can be short.", "Energies are from the valence-band top, and states are counted down to −12 eV, or −17 for K 3p and As 4s. A shell may have gaps between its marks, so its centre is a mean and needn't be a level. Weight in a distant band can pull a mark far out, and the centre too.", "The shares of the highest filled and the lowest empty state are means over any states that are degenerate with them. Those within 0.3 eV can differ, since a flatter band nearby can outweigh that state.", "The rest of the states lies in shells that aren't named, such as most elements' outer s, or in no orbital, as between the atoms. Most metals' empty p shells aren't projected on, so their neighbours' counts and shares take in part of that weight.", "The remaining notes are on the crystal's structure and ground state.", "The gap in r²SCAN+rVV10 is typically 20 to 30% too narrow, by our tests."], "structure": {"cell": {"a": 5.237, "c": 8.738}, "sites": [["K", "1a", 0, 0, 0], ["As", "4h", "1/3", "2/3", 0.2933], ["O", "6i", 0.5, 0, 0.1814], ["Cl", "1b", 0, 0, 0.5]], "relaxed_in": "r²SCAN+rVV10", "starting_structure": "a measured one from the Crystallography Open Database"}, "values": {"filled_shells": {"K 3p": {"electrons_per_atom": 6.0, "centre_eV": -11.72, "lower_mark_eV": -11.8, "upper_mark_eV": -11.7}, "As 4s": {"electrons_per_atom": 1.4, "centre_eV": -7.09, "lower_mark_eV": -11.2, "upper_mark_eV": -0.5}, "As 4p": {"electrons_per_atom": 1.7, "centre_eV": -4.17, "lower_mark_eV": -6.6, "upper_mark_eV": -0.8}, "O 2p": {"electrons_per_atom": 4.9, "centre_eV": -3.66, "lower_mark_eV": -7.8, "upper_mark_eV": -1.2}, "Cl 3p": {"electrons_per_atom": 5.7, "centre_eV": -1.09, "lower_mark_eV": -2.0, "upper_mark_eV": -0.3}}, "shares_within_0.3_eV_of_the_valence_band_top_percent": {"O 2p": 35, "Cl 3p": 34, "As 4s": 16, "As 4p": 13, "the rest": 2}, "shares_within_0.3_eV_of_the_conduction_band_bottom_percent": {"As 4p": 57, "O 2p": 24, "As 4s": 1, "Cl 3p": 1, "the rest": 17}, "shares_of_the_highest_filled_state_percent": {"O 2p": 48, "As 4s": 23, "Cl 3p": 20, "As 4p": 7, "the rest": 2}, "shares_of_the_lowest_empty_state_percent": {"As 4p": 55, "O 2p": 28, "the rest": 17}}, "ground_state": {"method": "r²SCAN+rVV10", "program": "our DFT code", "energy_above_hull_meV_per_atom": 0, "magnetic_order": "none"}, "notes_on_the_results": {"notes": ["The highest energy at which K 3p holds most of the states is −11.61 eV, with no empty range between that and the next filled states."]}, "run_times": {"this_property": ["Our DFT code, r²SCAN+rVV10 single point with density of states (12 atoms, 108 k-points, 1,008-point k-mesh for the density of states): 8 s on 16 vCPUs (AMD EPYC)."]}}